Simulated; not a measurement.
{"formula": "Ag2InAlSe4", "space_group": "I-4", "property": "point defect", "of": {"defect": "Se vacancy"}, "method": {"name": "r²SCAN+rVV10 supercell at one k-point, searched from several starting structures in PBEsol, corrected for its size, and set against HSE06's band edges", "program": "VASP 6.6.1, with our DFT code for the band edges and the permittivity, and pydefect 0.10.1 for the correction", "known_error": "Seven anion vacancies' levels were 0.6 eV from measured ones on average; formation energies were 0.5 eV off for Schottky and Frenkel pairs, nearly all in halides, and a like calculation of neutral oxygen vacancies was 0.8 eV off."}, "notes": ["Charges from +2 to −2 were calculated, in a supercell of 48 atoms whose images lie 11.1 Å apart. There, at one mean-value k-point, away from Γ, VASP relaxed 13 defect structures with PBEsol, and then, with r²SCAN+rVV10, the best at each charge that the defect held. A relaxation stops, often at its first step in the second functional, once it is predicted to gain under 4 meV more in the first or 8 meV in the second, and that gain is counted. One that runs out of steps may have up to 50 meV left. The size correction (after Kumagai and Oba) uses a static permittivity of 9.6 to 9.7 by axis.", "The remaining notes are on the crystal's structure and ground state.", "r²SCAN+rVV10 puts Cu's and Ag's filled d levels too high, so such a compound's gap is typically 0.6 to 1.1 eV too narrow, and can close."], "caution": "Some of these results are doubtful; see the notes after them.", "structure": {"cell": {"a": 6.051, "c": 11.316}, "sites": [["Ag", "2a", 0, 0, 0], ["Ag", "2c", 0, 0.5, 0.25], ["In", "2b", 0, 0, 0.5], ["Al", "2d", 0, 0.5, 0.75], ["Se", "8g", 0.2292, 0.2652, 0.632]], "relaxed_in": "r²SCAN+rVV10", "starting_structure": "a calculated one from the Materials Project"}, "values": {"host_band_gap_eV": 1.61, "stable_charges": [2, 0, -1], "transition_levels": [{"charges": "+2/0", "above_valence_band_eV": 0.4, "below_conduction_band_eV": 1.21}, {"charges": "0/-1", "above_valence_band_eV": 1.5, "below_conduction_band_eV": 0.11}], "formation_energy_with_fermi_level_at_valence_band_top_eV": {"+2": 1.05, "0": 1.85, "-1": 3.35, "-2": 5.24}, "formation_energy_with_fermi_level_in_mid_gap_eV": 1.85, "growth_for_these_energies": {"favours_the_defect": "most", "chemical_potentials_from_elements_at_0_K_eV": {"Se": -0.59}, "in_equilibrium_with": ["elemental Ag", "solid AgAlSe₂ from the Materials Project", "solid AgIn₃Se₅ (structure by analogy)"]}, "opposite_growth": {"chemical_potentials_from_elements_at_0_K_eV": {"Se": 0.0}, "in_equilibrium_with": ["elemental Se"], "adds_to_formation_energy_eV": 0.59}, "unpaired_electrons": {"+2": 0, "0": 0, "-1": 1}}, "ground_state": {"method": "r²SCAN+rVV10", "program": "our DFT code", "energy_above_hull_meV_per_atom": 1, "magnetic_order": "none"}, "notes_on_the_results": {"notes": ["Aligned by the mean electrostatic potential, HSE06's valence-band top lies 0.38 eV below r²SCAN+rVV10's, and its conduction-band bottom 0.21 eV above r²SCAN+rVV10's, whose gap is 1.01 eV with the supercell's settings. Unless it is said below, a deep level stays put while those edges move, so its depth changes by that edge's shift.", "The level (+2/0) takes more than one electron at once (negative U), and there the charge +1 lies 0.72 eV higher with its electron self-trapped (and its self-interaction taken out).", "At a charge of +2, one In atom nearby moves 1.0 Å away from the site, and then has 3 Se at 2.52 to 2.56 Å. At a charge of 0, one Ag atom nearby moves 1.1 Å towards the site, and then has 1 Ag at 2.76 Å, 3 Se at 2.87 to 3.01 Å, 1 In at 2.90 Å and 1 Al at 3.13 Å, while one other Ag atom moves 0.8 Å towards the site. At a charge of −1, with one unpaired electron and 46% of the atoms' spin on one In, one Al and one Se, one Ag atom nearby moves 1.3 Å towards the site, and then has 1 Ag at 2.71 Å, 1 Al at 2.78 Å, 2 Se at 2.82 to 2.90 Å and 1 In at 2.92 Å, while one other Ag atom moves 1.1 Å towards the site.", "These further numbers aren't settled. The distortion that traps the electron costs 0.30 eV, so that its light would peak at 0.83 eV.", "With the Fermi level at the valence-band top, the formation energy is 2.17 eV at a charge of +1. By these runs that charge is never stable.", "At a charge of −2, where it isn't stable, the last carriers may be the band's own, which only so small a cell holds near the defect. The level (0/−1) lies inside r²SCAN's own conduction band, and would leave the gap if it moved with that edge to HSE06's. The level (0/−1) lies so near the conduction-band bottom that the charge −1 may not be stable. Only the nearest neighbours are listed, so longer bonds may be left out."]}, "run_times": {"this_property": ["Our DFT code, r²SCAN single point, 2 runs (8 atoms): 12 s (200 k-points) and 14 s (4×4×4 k-mesh) on 4 vCPUs.", "Our DFT code, r²SCAN single point with band energies, 3 runs (8 atoms): from 7 s (5×5×5 k-mesh, bands at 4 k-points) to 13 s (4×4×4 k-mesh, bands at 3 k-points) on 4 vCPUs, summing to 31 s.", "Our DFT code, HSE06 single point with band energies (8 atoms, 75 k-points, bands at 2 k-points): 43 s on 16 vCPUs (AMD EPYC).", "Our DFT code, r²SCAN DFPT Γ-point phonons, permittivity and Born charges with their ground state (8 atoms, 5×5×5 k-mesh, 8×8×8 k-mesh for the density and further k-points of its own for the field's response): 3.4 min on 4 vCPUs (AMD EPYC).", "pydefect, finite-size charge corrections, 17 runs: 2 to 5 s each on 4 vCPUs, summing to 44 s.", "Its runs, timed or not, include those on the perfect crystal, and any on an element, but not those behind its hull of competing phases."]}}